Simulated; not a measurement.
{"formula": "Al2Si2O7", "space_group": "C2/c", "property": "point defect", "of": {"defect": "interstitial Si"}, "method": {"name": "r²SCAN supercell at one k-point, searched from several starting structures in PBEsol, corrected for its size, and set against HSE06's band edges", "program": "VASP 6.6.1, with our DFT code for the band edges and the permittivity, and pydefect 0.10.1 for the correction", "known_error": "This sort of defect wasn't checked systematically, but donors' levels deeper than 0.1 eV were 0.4 eV from measured ones on average, and anion vacancies' 0.6 eV; formation energies were 0.5 eV off for Schottky and Frenkel pairs, nearly all in halides, and a like calculation of neutral oxygen vacancies was 0.8 eV off."}, "notes": ["Charges from +4 to −2 were calculated, in a supercell of 88 atoms whose images lie 9.5 Å apart. There, at one mean-value k-point, away from Γ, VASP relaxed 26 defect structures with PBEsol, and then, with r²SCAN, the best at each charge that the defect held. A relaxation stops, often at its first step in the second functional, once it is predicted to gain under 4 meV more in the first or 8 meV in the second, and that gain is counted. One that runs out of steps may have up to 50 meV left. The size correction (after Kumagai and Oba) uses a static permittivity of 5.7 to 7.1 by axis.", "The remaining notes are on the crystal's structure and ground state.", "The gap in r²SCAN is typically 20 to 30% too narrow, by our tests."], "caution": "Some of these results are doubtful; see the notes after them.", "values": {"host_band_gap_eV": 7.19, "stable_charges": null, "transition_levels": [{"charges": "+4/+3", "above_valence_band_eV": null, "below_conduction_band_eV": null}, {"charges": "+3/+2", "above_valence_band_eV": null, "below_conduction_band_eV": null}, {"charges": "+2/0", "above_valence_band_eV": 4.5, "below_conduction_band_eV": 2.68}, {"charges": "0/-1", "above_valence_band_eV": 4.98, "below_conduction_band_eV": 2.2}, {"charges": "-1/-2", "above_valence_band_eV": 5.86, "below_conduction_band_eV": 1.33}], "formation_energy_with_fermi_level_at_valence_band_top_eV": {"+4": -9.01, "+3": null, "+2": -2.84, "+1": 2.17, "0": 6.17, "-1": 11.15, "-2": 17.01}, "formation_energy_with_fermi_level_in_mid_gap_eV": null, "growth_for_these_energies": {"favours_the_defect": "most", "chemical_potentials_from_elements_at_0_K_eV": {"Si": 0.0}, "in_equilibrium_with": ["the phases into which the crystal would decompose, in its place", "elemental Si"]}, "opposite_growth": {"chemical_potentials_from_elements_at_0_K_eV": {"Si": -6.86}, "in_equilibrium_with": ["the phases into which the crystal would decompose, in its place", "O₂ gas at 1000 K and 1 bar", "solid SiO₂ from the Materials Project"], "adds_to_formation_energy_eV": 6.86}, "unpaired_electrons": {"+4": 0, "+3": 1, "+2": 0, "0": 0, "-1": 1, "-2": 0}, "capture_of_a_carrier": {"charge_before": 0, "captures": "hole", "zero_phonon_line_eV": 4.0, "relaxation_energy_eV": 1.68, "mean_phonon_energy_meV": null, "huang_rhys_factor": null, "classical_barrier_to_nonradiative_capture_eV": null, "emission_peak_if_radiative_eV": 2.32, "emission_width_at_300_K_eV": 0.84}}, "structure": {"cell": {"a": 6.91, "b": 7.656, "c": 9.4, "beta": 111.5}, "sites": [["Al", "8f", 0.1753, 0.0743, 0.4782], ["Si", "8f", 0.2386, 0.2533, 0.7953], ["O", "4e", 0, 0.6817, 0.25], ["O", "8f", 0.1078, 0.0901, 0.1055], ["O", "8f", 0.2144, 0.4209, 0.106], ["O", "8f", 0.2192, 0.2685, 0.366]], "relaxed_in": "r²SCAN", "starting_structure": "a calculated one from the Materials Project"}, "ground_state": {"method": "r²SCAN", "program": "our DFT code", "energy_above_hull_meV_per_atom": 8, "magnetic_order": "none"}, "notes_on_the_results": {"notes": ["Aligned by the mean electrostatic potential, HSE06's valence-band top lies 0.89 eV below r²SCAN's, and its conduction-band bottom 0.22 eV above r²SCAN's, whose gap is 6.07 eV with the supercell's settings. Unless it is said below, a deep level stays put while those edges move, so its depth changes by that edge's shift.", "The charges' crossing (+4/+2) lies 3.08 eV above the valence-band top. The level (+2/0) takes more than one electron at once (negative U), and there the charge +1 lies 0.50 eV higher.", "At a charge of +2, it has 3 O at 1.61 to 1.80 Å, and one O atom has moved 0.8 Å off its site. At a charge of +4, it has 6 O at 1.71 to 1.90 Å, and 2 Al atoms have moved 1.3 Å away from it. At a charge of 0, it has 1 O at 1.58 Å, and one O atom has moved 1.7 Å off its site. At a charge of −1, with one unpaired electron and 48% of the atoms' spin on one Si, it has 1 O at 1.62 Å, and one O atom has moved 2.0 Å off its site. At a charge of −2, it has 1 O at 1.69 Å, and one O atom has moved 2.0 Å off its site. At a charge of +3 the defect has the localised electron. 42% of its orbital is on one Si, with 45% in all on four O nearby. The Si's 6 bonds to O, of 1.71 to 1.90 Å, change by between −0.06 and +0.66 Å. A bond breaks between one O and one Si, which part from 1.90 to 2.57 Å.", "These energies put the crystal 8 meV per atom above its competing phases of other formulas, which is within the functional's error, so it is taken as level with them, which narrows the chemical potentials' range or fixes them.", "At a charge of 0 the defect can capture a hole from the valence-band top, which frees 4.00 eV. The atoms then rearrange, by 12.3 amu^½ Å in mass-weighted distance, and give 1.68 eV to phonons, so the emission peaks at 2.32 eV. Of that relaxation, 0.39 eV is the correction for the cell's size, mostly for the ions' polarisation beyond it. The motion and its forces are only those within the cell. An atom moves by 1.5 Å or more, so that distance is too long if a like site lies nearer. By the forces that set off that motion, the phonons' mean energy is 65 meV, and so the Huang–Rhys factor is 26. That makes the band 0.78 eV wide at half its height in the cold, and 0.84 eV at 300 K. The two states' parabolas cross 0.80 eV up, which is the classical barrier to capture without light. Any error in HSE06's gap passes into these energies. This capture is at the level (+1/0), 4.00 eV above the valence-band top and 3.18 eV below the conduction-band bottom. That isn't among the levels above, since the state at a charge of +1 misses being stable by 0.50 eV where it comes nearest. In that state, with one unpaired electron and 67% of the atoms' spin on one Si and two O, it has 3 O at 1.61 to 1.84 Å, and one O atom has moved 1.6 Å off its site. One pair of parabolas doesn't describe so long a move, so the phonons' energy, the Huang–Rhys factor and the barrier can't be trusted. The hole is taken from its band's edge, though by this method it first traps itself in this crystal, by 0.95 eV, which would lower the zero-phonon line by as much. In our tests in GaN, this method's emission peaks were 0.15 to 0.9 eV too low.", "At a charge of +4 at least one starting structure didn't settle, or rearranged the whole cell, and is left out.", "At a charge of +3 the electron is loosely trapped. In our tests such ones came out up to 1.1 eV deeper than in HSE06, so that charge's energy and levels aren't settled. That charge may be the lowest in mid-gap, so the energy there isn't settled.", "These numbers aren't settled, and are only for information. The charges that came out stable are +4, +3, +2, 0, −1 and −2. With the Fermi level at the valence-band top, the formation energy came out at −6.17 eV at a charge of +3. A localised carrier's energy is from an orbital of the distorted cell without it, and moves with its band edge from r²SCAN to HSE06. Counted from the valence-band top, the runs put the level (+4/+3) at 2.83 eV and the level (+3/+2) at 3.33 eV. In mid-gap the formation energy came out at 4.35 eV.", "O₂ is taken as no richer than at 1000 K and 1 bar, and all else is at 0 K. With the Fermi level less than 2.25 eV above the valence-band top its energy is below zero, so it would form until it had pushed the Fermi level back.", "The size correction reaches 4.9 eV, so the energy at a charge of +4 and +2 is less sure. Each charge's spin was chosen at a k-point that splits degenerate levels, and in PBEsol unless another came close there, so a higher one may be the true one. Only its likeliest places were calculated, so a lower one may have been missed. Only the nearest neighbours are listed, so longer bonds may be left out. HSE06 often makes so wide a gap too narrow, by a few tenths of an eV or, in the widest, by over 2 eV, so levels may lie further from one edge or both than is given, and one just inside the true gap may be missed. The edges' error also passes into the formation energies of charged states, and of those with a shallow or localised carrier."]}, "run_times": {"this_property": ["Our DFT code, r²SCAN single point (22 atoms, 45 k-points): 8 s on 4 vCPUs (AMD EPYC).", "Our DFT code, HSE06 single point (22 atoms, 30 k-points): 32 s on 16 vCPUs (AMD EPYC).", "Our DFT code, r²SCAN single point with band energies (22 atoms, 108 k-points, bands at 4 k-points): 6 s on 16 vCPUs (AMD EPYC).", "Our DFT code, r²SCAN DFPT Γ-point phonons, permittivity and Born charges with their ground state (22 atoms, 45 k-points, further k-points of its own for the field's response): 4 s on one H100 GPU.", "pydefect, finite-size charge corrections, 34 runs: 2 to 4 s each on 4 vCPUs (AMD EPYC), summing to 83 s.", "Its runs, timed or not, include those on the perfect crystal, and any on an element, but not those behind its hull of competing phases."]}}